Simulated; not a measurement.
{"formula": "Rb4CePu3S8", "space_group": "R-3m", "property": "effective masses", "method": {"name": "r²SCAN+rVV10 without spin–orbit coupling or phonons, as the bare bands' conductivity masses, averaged over each edge's carriers at 300 K", "program": "The DFT code and BoltzTraP2 26.3.1"}, "notes": ["A carrier's mass is the harmonic mean over directions.", "The distance to the next band is the least at one k-point, among the states within 0.1 eV of the edge.", "A density-of-states mass is that of one band with both spins which would hold as many carriers.", "The moments are held in their order, which a real crystal may have lost at 300 K. Another order, even of nearly the same energy, can halve or double a heavy mass.", "Values are capped at 50 mₑ. A heavier mass is only rough, and the interpolation's noise can make it far too light.", "The calculated cell is nearly 4 copies of a smaller one. That folds the bands, so the next band can be the same one, brought from another wavevector.", "In reality an actinide's 5f bands are much changed by spin–orbit coupling and by correlation, which are left out, so the figures for any edge that is made of them are only a rough guide.", "The remaining notes are on the crystal's structure and ground state.", "r²SCAN leaves the 4f electron of trivalent Ce at the Fermi level, which can make an insulator a metal. A partly filled 4f shell has several states in r²SCAN, and a calculation can end in one that is up to 0.1 eV per atom above the lowest.", "A partly filled 5f shell has several states in r²SCAN, and a calculation can end in one that is up to 0.1 eV per atom above the lowest, with another gap and another ranking of the magnetic orders.", "r²SCAN puts the filled 5f levels of plutonium too high and the empty ones too low, so the real gap may be much wider than r²SCAN's.", "r²SCAN+rVV10 can choose the wrong magnetic order, or give one to a crystal that really has none."], "caution": "Some of these results are doubtful; see the notes after them.", "values": {"electron_mass_mₑ": 24, "electron_masses_by_direction_mₑ": {"in the ab plane": 17, "along c": "over 50"}, "electron_density_of_states_mass_mₑ": 15, "effective_density_of_conduction_states_at_300_K_per_cm3": 1.5e+21, "distance_to_the_next_conduction_band_of_its_spin_eV": 0.0, "distance_to_the_conduction_bottom_of_the_other_spin_eV": 0.77, "hole_mass_mₑ": "over 50", "hole_masses_by_direction_mₑ": {"in the ab plane": "over 50", "along c": "over 50"}, "hole_density_of_states_mass_mₑ": 13, "effective_density_of_valence_states_at_300_K_per_cm3": 1.2e+21, "distance_to_the_next_valence_band_of_its_spin_eV": 0.49, "distance_to_the_valence_top_of_the_other_spin_eV": 2.18}, "structure": {"cell": {"a": 8.364, "c": 22.714}, "sites": [["Rb", "3a", 0, 0, 0], ["Rb", "9e", 0.5, 0, 0], ["Ce", "3b", 0, 0, 0.5], ["Pu", "9d", 0.5, 0, 0.5], ["S", "6c", 0, 0, 0.2311], ["S", "18h", 0.1652, 0.8348, 0.1011]], "relaxed_in": "r²SCAN+rVV10", "starting_structure": "a calculated one from the Alexandria database"}, "ground_state": {"method": "r²SCAN+rVV10", "program": "dft", "energy_above_hull_meV_per_atom": 0, "magnetic_order": "ferromagnetic", "kind_of_order_is_decided_in_this_method": false}, "notes_on_the_results": {"notes": ["Electrons: 16.7 mₑ in the ab plane and 140 along c, with a harmonic mean of 23.7. Their density-of-states mass, that of one band with both spins which would hold as many carriers as all their valleys do, is 15.2 mₑ. At the edge's own wavevector, the next band of its spin lies 0.05 eV higher. Among the states within 0.1 eV of the edge, that vertical distance falls to zero. The other spin's edge lies about 0.77 eV higher.", "Holes: 310 mₑ in the ab plane and 760 along c, with a harmonic mean of 390. Their density-of-states mass, that of one band with both spins which would hold as many carriers as all their valleys do, is 13.3 mₑ. At the edge's own wavevector, the next band of its spin lies 0.49 eV lower. Among the states within 0.1 eV of the edge, that vertical distance is no smaller. The other spin's edge lies about 2.18 eV lower.", "The gap of these bands, 0.36 eV, is well under HSE06's, 2.39, so their edges may be other states than the real ones, or have other shapes.", "The conduction band may be cerium's 4f, which r²SCAN misplaces.", "A check of the slopes at some points suggests that the interpolation makes the electrons about 8% too heavy.", "The remaining notes are on the crystal's structure and ground state.", "The ground state's moments on plutonium are the spins alone, without the orbital moments that spin–orbit coupling brings. The real moments on plutonium, and their order, may be quite different, or they may vanish.", "The magnetic order is undecided, since the lowest states are too close to rank with confidence.", "The magnetic order is in doubt, since the runs that ranked the orders may have filled the orbitals differently.", "An earlier run with moments ended about 19 meV per atom below the ground state that is given, in a state of the electrons that the final runs didn't find again. So the crystal's energy is probably too high by about that, and the differences between its magnetic orders are in doubt."], "on_the_method": {"known_error": "We have no test on magnets or on bands as narrow as its electrons' and holes', whose masses depend strongly on the functional, and whose real carriers often hop as small polarons."}}, "run_times": {"this_property": ["r²SCAN+rVV10 single point with band energies, 6 runs (16 atoms, 108 k-points, spin-polarised): from 41 s (bands at 1 k-point) to 7.6 min (bands at 320 k-points) on 16 vCPUs, summing to 17 min.", "BoltzTraP2, band interpolation and Boltzmann transport (16 atoms, 11 bands, 197 irreducible k-points): 4 s on 4 vCPUs (AMD EPYC).", "Together these used 4.5 vCPU-hours."]}}